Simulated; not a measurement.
{"material": "TaAl₃ on AlN(10-10)", "family": "contacts to nitride semiconductors", "design": {"semiconductor": "AlN", "face": "(10-10)", "contact": "TaAl3"}, "name": "TaAl₃ on AlN(10-10)", "semiconductor": "AlN", "semiconductor_face": "(10-10)", "contact": "TaAl3", "contact_structure": "relaxed from COD 4312726", "contact_space_group": "I4/mmm", "spin": "none, so any magnetic order is left out", "terminating_element": null, "segregated_element": null, "method": "Periodic cells of alternating semiconductor and contact, each with two interfaces and its own orientation of the contact, which takes the strain. The learned potential PET-MAD chose each cell's endings and arrangement. Our DFT code then relaxed all but the semiconductor's middle in r²SCAN (PAW, 480 eV). A barrier joins r²SCAN's Fermi level to the bulk's HSE06 band edges through the electrostatic potential in that middle, with spin–orbit coupling in the valence edge. It and the interface energy are means of the cell's two interfaces. The interface energy is against the bulk semiconductor and the strained contact, whose strain energy is the learned potential's, at the chemical potentials given, which are in the middle of any range that is left free, and against the pure element for any added atoms. That with no reservoir has each cell at the potentials that favour it least, of those that the two crystals allow. A relaxation has settled once its forces are under 0.12 eV/Å and the next step promises under 0.03 eV, or once they are under 0.35 eV/Å and two steps have gained under 0.03 eV.", "check_against_measurements": {"summary": "This method failed its comparison with measurements on such contacts. Against published electron barriers of 13 contacts on GaN and AlN, it was 1.16 eV off (root mean square), though studies of n-type and p-type layers differ by more than that among themselves. Within one study, the difference between two contacts was 1.00 eV off, which is worse than the 0.42 eV of predicting none. AlGaN₂, BN, most compounds and interface energies are unchecked. That comparison came before the search was made to favour stoichiometric faces, and a rerun of most of its cases was still worse than predicting none. The calculated gaps of GaN and AlN are 3.15 and 5.61 eV, against a measured 3.43 (Liu et al., MRS Proceedings) and 6.02 (Physical Review B 82, 075208, 2010). So these values are this method's, and aren't known to be a real contact's.", "properties": {}}, "notes": ["with one cell, the barrier is that of the arrangement found, and another search could give a different one", "every interface is clean and at 0 K; the search lets the outer 3 to 4 Å of each crystal mix, which for a reactive metal can take up most or all of the contact, as that may be only 11 Å thick", "the search is short and can miss the lowest arrangement, and the barriers have no image lowering or band bending", "the k-mesh is shifted to leave out the zone's centre, so states at a band's very edge aren't sampled; a negative barrier means that the Fermi level lies in the band, and its size is rough", "VASP supplied the band edges' small steps from the k-mesh to the true extrema, and the spin–orbit shift", "in choosing the cells, any more or less N than a stoichiometric face has was priced at whichever end of the semiconductor's range of chemical potentials favours it least"], "electron_barrier_eV": 2.46, "hole_barrier_eV": 3.14, "hse06_band_gap_eV": 5.61, "interface_energy_J_per_m2": 2.05, "interface_energy_with_no_reservoir_J_per_m2": 2.31, "values_are": "means over the cells", "cells_without_a_result": 0, "barrier_standard_error_eV": 0.27, "barrier_standard_error_is": "from the 0.27 eV by which such a contact's cells usually scatter", "chemical_potentials_against_the_elements_eV": {"Al": -0.25, "N": -3.02, "Ta": -0.74}, "cells": [{"contact_face": "(110)", "contact_strains_percent": [4.9, -4.2], "area_angstrom2": 46.3, "formula": "Al84N54Ta8", "electron_barrier_eV": 2.46, "hole_barrier_eV": 3.14, "interface_energy_J_per_m2": 2.05, "k_mesh": [6, 4, 1], "largest_force_eV_per_angstrom": 0.104, "relaxation_settled": true, "thickest_mixed_layer_angstrom": 0.0, "contact_atoms": 39, "contact_atoms_over_3.6_angstrom_from_the_semiconductors": 25, "structure_from_the_learned_potential": {"lattice_angstrom": [[0.0, 4.974, 0.0], [-9.318, 0.0, 0.0], [0.757, -1.252, 37.826]], "species": ["Ta", "Al", "Ta", "Al", "Al", "Al", "Al", "Al", "Al", "Al", "N", "N", "Al", "Al", "N", "N", "Al", "N", "Al", "N", "Al", "Al", "N", "Al", "N", "N", "Al", "N", "N", "N", "Al", "Al", "Al", "Al", "N", "Al", "N", "Al", "N", "Al", "N", "Al", "N", "Al", "N", "Al", "N", "Al", "N", "Al", "N", "Al", "N", "Al", "N", "Al", "N", "Al", "N", "Al", "N", "Al", "N", "Al", "N", "Al", "N", "Al", "N", "Al", "N", "Al", "N", "Al", "N", "Al", "N", "Al", "N", "Al", "N", "Al", "N", "Al", "N", "Al", "N", "Al", "N", "Al", "N", "Al", "N", "Al", "Al", "Al", "N", "N", "N", "Al", "N", "N", "Al", "N", "Al", "Al", "N", "Al", "N", "Al", "N", "N", "Al", "Al", "N", "N", "Al", "Al", "Al", "Al", "Al", "Al", "Al", "Ta", "Al", "Ta", "Al", "Al", "Al", "Al", "Al", "Al", "Ta", "Ta", "Al", "Al", "Al", "Al", "Al", "Al", "Ta", "Ta", "Al", "Al", "Al", "Al"], "cartesian_positions_angstrom": [[-8.045, 3.21, -15.071], [-1.18, 2.118, -14.869], [-3.423, 0.748, -14.724], [-5.684, 4.4, -14.652], [-1.179, 4.73, -13.634], [-7.95, 0.531, -13.684], [-3.303, 3.029, -13.192], [-6.108, 2.276, -13.115], [-9.066, 2.681, -12.784], [-3.105, 5.019, -11.304], [-6.212, 3.041, -11.293], [-3.12, 3.127, -11.263], [-6.25, 4.941, -11.256], [-9.312, 4.988, -11.101], [-9.281, 3.086, -11.03], [-4.67, 0.602, -10.405], [-4.655, 2.5, -10.36], [-1.593, 0.625, -10.33], [-1.595, 2.513, -10.306], [-7.739, 0.58, -10.258], [-7.702, 2.465, -10.237], [-4.661, 4.979, -8.545], [-4.663, 3.079, -8.57], [-1.572, 4.984, -8.502], [-1.569, 3.09, -8.528], [-7.742, 3.076, -8.487], [-7.753, 4.965, -8.459], [-3.124, 0.602, -7.642], [-0.01, 0.596, -7.63], [-6.192, 0.595, -7.625], [-3.118, 2.5, -7.623], [-0.007, 2.496, -7.614], [-6.19, 2.49, -7.603], [-6.205, 0.011, -5.815], [-6.206, 3.088, -5.831], [-3.11, 0.015, -5.824], [-3.109, 3.088, -5.842], [-0.003, 0.012, -5.816], [-0.002, 3.088, -5.836], [-7.765, 2.501, -4.931], [-7.765, 0.602, -4.931], [-4.659, 2.501, -4.931], [-4.659, 0.602, -4.931], [-1.553, 2.501, -4.931], [-1.553, 0.602, -4.931], [-4.659, 0.014, -3.138], [-4.659, 3.089, -3.138], [-1.553, 0.014, -3.138], [-1.553, 3.089, -3.138], [-7.765, 0.014, -3.138], [-7.765, 3.089, -3.138], [-6.212, 2.501, -2.242], [-6.212, 0.602, -2.242], [-3.106, 2.501, -2.242], [-3.106, 0.602, -2.242], [0.0, 2.501, -2.242], [0.0, 0.602, -2.242], [-3.106, 0.014, -0.448], [-3.106, 3.089, -0.448], [0.0, 0.014, -0.448], [0.0, 3.089, -0.448], [-6.212, 0.014, -0.448], [-6.212, 3.089, -0.448], [-4.659, 2.501, 0.448], [-4.659, 0.602, 0.448], [-1.553, 2.501, 0.448], [-1.553, 0.602, 0.448], [-7.765, 2.501, 0.448], [-7.765, 0.602, 0.448], [-1.553, 0.014, 2.242], [-1.553, 3.089, 2.242], [-7.765, 0.014, 2.242], [-7.765, 3.089, 2.242], [-4.659, 0.014, 2.242], [-4.659, 3.089, 2.242], [-3.106, 2.501, 3.138], [-3.106, 0.602, 3.138], [0.0, 2.501, 3.138], [0.0, 0.602, 3.138], [-6.212, 2.501, 3.138], [-6.212, 0.602, 3.138], [0.0, 0.014, 4.931], [0.0, 3.089, 4.931], [-6.212, 0.014, 4.931], [-6.212, 3.089, 4.931], [-3.106, 0.014, 4.931], [-3.106, 3.089, 4.931], [-1.556, 2.5, 5.815], [-1.555, 0.603, 5.835], [-7.758, 2.499, 5.816], [-7.759, 0.603, 5.831], [-4.663, 2.503, 5.825], [-4.663, 0.603, 5.842], [-7.741, 4.979, 7.604], [-1.56, 4.984, 7.613], [-4.67, 4.988, 7.622], [-7.741, 3.084, 7.626], [-1.562, 3.085, 7.628], [-4.674, 3.09, 7.642], [-9.305, 2.48, 8.455], [-9.296, 0.593, 8.485], [-3.122, 0.605, 8.527], [-3.123, 2.5, 8.503], [-6.212, 0.594, 8.571], [-6.209, 2.494, 8.548], [-9.257, 4.956, 10.235], [-9.29, 3.07, 10.251], [-3.15, 5.002, 10.304], [-3.143, 3.112, 10.331], [-6.199, 4.988, 10.361], [-6.213, 3.088, 10.412], [-1.521, 0.605, 11.029], [-1.544, 2.505, 11.099], [-7.8, 2.458, 11.247], [-7.761, 0.558, 11.28], [-4.667, 0.638, 11.276], [-4.648, 2.531, 11.317], [-1.336, 0.165, 12.777], [-7.66, 4.774, 13.086], [-4.837, 0.534, 13.216], [-0.168, 3.015, 13.64], [-2.703, 2.228, 13.684], [-7.207, 1.908, 14.601], [-4.946, 3.216, 14.764], [-2.717, 4.593, 14.925], [-0.275, 0.728, 15.029], [-0.292, 3.244, 16.26], [-4.975, 0.741, 16.119], [-2.635, 2.02, 16.336], [-7.26, 4.421, 16.036], [-4.949, 3.221, 17.52], [-0.288, 0.75, 17.64], [-2.618, 4.486, 17.648], [-7.278, 1.966, 17.453], [-2.644, 2.001, 19.009], [-7.262, 4.445, 18.756], [-4.947, 0.726, 18.933], [-0.306, 3.242, 18.944], [-7.275, 1.96, 20.112], [-2.653, 4.488, 20.379], [-4.967, 3.21, 20.283], [-0.312, 0.761, 20.27], [-4.964, 0.695, 21.708], [-0.324, 3.269, 21.568], [-7.286, 4.464, 21.498], [-2.681, 2.002, 21.764]]}, "structure_relaxed_in_r2scan": {"lattice_angstrom": [[0.0, 4.974, 0.0], [-9.318, 0.0, 0.0], [0.734, -1.268, 37.82]], "species": ["Ta", "Al", "Ta", "Al", "Al", "Al", "Al", "Al", "Al", "Al", "N", "N", "Al", "Al", "N", "N", "Al", "N", "Al", "N", "Al", "Al", "N", "Al", "N", "N", "Al", "N", "N", "N", "Al", "Al", "Al", "Al", "N", "Al", "N", "Al", "N", "Al", "N", "Al", "N", "Al", "N", "Al", "N", "Al", "N", "Al", "N", "Al", "N", "Al", "N", "Al", "N", "Al", "N", "Al", "N", "Al", "N", "Al", "N", "Al", "N", "Al", "N", "Al", "N", "Al", "N", "Al", "N", "Al", "N", "Al", "N", "Al", "N", "Al", "N", "Al", "N", "Al", "N", "Al", "N", "Al", "N", "Al", "N", "Al", "Al", "Al", "N", "N", "N", "Al", "N", "N", "Al", "N", "Al", "Al", "N", "Al", "N", "Al", "N", "N", "Al", "Al", "N", "N", "Al", "Al", "Al", "Al", "Al", "Al", "Al", "Ta", "Al", "Ta", "Al", "Al", "Al", "Al", "Al", "Al", "Ta", "Ta", "Al", "Al", "Al", "Al", "Al", "Al", "Ta", "Ta", "Al", "Al", "Al", "Al"], "cartesian_positions_angstrom": [[-8.024, 3.191, -15.066], [-1.159, 2.116, -14.847], [-3.41, 0.752, -14.719], [-5.681, 4.42, -14.661], [-1.168, 4.739, -13.619], [-7.954, 0.518, -13.651], [-3.263, 3.035, -13.19], [-6.081, 2.248, -13.112], [-9.049, 2.741, -12.777], [-3.114, 5.038, -11.331], [-6.203, 3.072, -11.288], [-3.114, 3.141, -11.242], [-6.267, 4.981, -11.293], [-9.32, 5.01, -11.14], [-9.273, 3.096, -11.01], [-4.68, 0.612, -10.394], [-4.653, 2.514, -10.374], [-1.596, 0.634, -10.321], [-1.594, 2.524, -10.314], [-7.749, 0.591, -10.244], [-7.69, 2.477, -10.248], [-4.663, 4.991, -8.573], [-4.662, 3.088, -8.556], [-1.575, 4.995, -8.525], [-1.568, 3.099, -8.513], [-7.739, 3.084, -8.474], [-7.756, 4.975, -8.476], [-3.125, 0.608, -7.635], [-0.014, 0.601, -7.621], [-6.192, 0.601, -7.617], [-3.118, 2.507, -7.633], [-0.006, 2.502, -7.626], [-6.188, 2.497, -7.61], [-6.205, 0.013, -5.828], [-6.206, 3.089, -5.819], [-3.111, 0.016, -5.839], [-3.109, 3.089, -5.832], [-0.004, 0.013, -5.828], [-0.001, 3.088, -5.826], [-7.765, 2.501, -4.931], [-7.765, 0.602, -4.931], [-4.659, 2.501, -4.931], [-4.659, 0.602, -4.931], [-1.553, 2.501, -4.931], [-1.553, 0.602, -4.931], [-4.659, 0.014, -3.138], [-4.659, 3.089, -3.138], [-1.553, 0.014, -3.138], [-1.553, 3.089, -3.138], [-7.765, 0.014, -3.138], [-7.765, 3.089, -3.138], [-6.212, 2.501, -2.242], [-6.212, 0.602, -2.242], [-3.106, 2.501, -2.242], [-3.106, 0.602, -2.242], [0.0, 2.501, -2.242], [0.0, 0.602, -2.242], [-3.106, 0.014, -0.448], [-3.106, 3.089, -0.448], [0.0, 0.014, -0.448], [0.0, 3.089, -0.448], [-6.212, 0.014, -0.448], [-6.212, 3.089, -0.448], [-4.659, 2.501, 0.448], [-4.659, 0.602, 0.448], [-1.553, 2.501, 0.448], [-1.553, 0.602, 0.448], [-7.765, 2.501, 0.448], [-7.765, 0.602, 0.448], [-1.553, 0.014, 2.242], [-1.553, 3.089, 2.242], [-7.765, 0.014, 2.242], [-7.765, 3.089, 2.242], [-4.659, 0.014, 2.242], [-4.659, 3.089, 2.242], [-3.106, 2.501, 3.138], [-3.106, 0.602, 3.138], [0.0, 2.501, 3.138], [0.0, 0.602, 3.138], [-6.212, 2.501, 3.138], [-6.212, 0.602, 3.138], [0.0, 0.014, 4.931], [0.0, 3.089, 4.931], [-6.212, 0.014, 4.931], [-6.212, 3.089, 4.931], [-3.106, 0.014, 4.931], [-3.106, 3.089, 4.931], [-1.558, 2.5, 5.828], [-1.555, 0.602, 5.827], [-7.758, 2.5, 5.828], [-7.759, 0.602, 5.821], [-4.664, 2.503, 5.839], [-4.662, 0.602, 5.832], [-7.744, 4.985, 7.612], [-1.563, 4.989, 7.626], [-4.673, 4.994, 7.632], [-7.746, 3.088, 7.617], [-1.571, 3.088, 7.62], [-4.679, 3.094, 7.635], [-9.312, 2.49, 8.474], [-9.297, 0.6, 8.473], [-3.125, 0.612, 8.514], [-3.13, 2.508, 8.531], [-6.216, 0.603, 8.555], [-6.216, 2.506, 8.573], [-9.256, 4.97, 10.248], [-9.307, 3.082, 10.239], [-3.156, 5.011, 10.315], [-3.152, 3.12, 10.33], [-6.205, 5.002, 10.373], [-6.23, 3.1, 10.395], [-1.523, 0.616, 11.018], [-1.553, 2.526, 11.148], [-7.821, 2.501, 11.281], [-7.76, 0.592, 11.27], [-4.671, 0.652, 11.255], [-4.668, 2.548, 11.343], [-1.346, 0.163, 12.77], [-7.665, 4.757, 13.076], [-4.806, 0.534, 13.213], [-0.154, 2.991, 13.613], [-2.674, 2.221, 13.686], [-7.213, 1.906, 14.634], [-4.94, 3.2, 14.746], [-2.712, 4.58, 14.911], [-0.273, 0.711, 15.027], [-0.262, 3.221, 16.253], [-4.95, 0.728, 16.093], [-2.6, 2.01, 16.321], [-7.245, 4.406, 16.029], [-4.924, 3.218, 17.515], [-0.259, 0.739, 17.629], [-2.595, 4.48, 17.627], [-7.231, 1.948, 17.474], [-2.608, 1.998, 19.004], [-7.229, 4.431, 18.773], [-4.915, 0.719, 18.921], [-0.266, 3.226, 18.943], [-7.23, 1.926, 20.141], [-2.638, 4.496, 20.352], [-4.924, 3.197, 20.27], [-0.285, 0.747, 20.272], [-4.948, 0.681, 21.722], [-0.3, 3.262, 21.579], [-7.251, 4.424, 21.511], [-2.664, 1.989, 21.775]]}}], "notes_on_the_results": {"notes": ["the search could add or remove atoms at the chemical potentials given, as if from a reservoir, and the interface energy includes what that gained; had the two crystals been their only source, with pure elements left over, the same cells would give 2.31 J/m², or less if those elements reacted in turn"]}, "run_times": ["structure search with the learned potential PET-MAD (146 atoms): 445 s on 16 vCPUs (Intel Xeon).", "r²SCAN relaxation in our DFT code (146 atoms): 127 s on 16 vCPUs (AMD EPYC).", "r²SCAN single point in our DFT code (146 atoms): 364 s on 16 vCPUs (AMD EPYC)."]}